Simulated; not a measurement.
{"formula": "NaH2AsO4·H2O", "space_group": "P2_1/m", "property": "surface energy and band edges", "of": {"face": "(1 0 0)", "termination": "half a plane of Na, with 2 O at 1.03 Å beneath it as cut"}, "method": {"name": "r²SCAN+rVV10 on a slab, with HSE06 for the band edges that are marked so", "program": "dft", "known_error": "In our tests on ten faces, ionisation energies were on average 0.4 eV off in HSE06 and 0.8 in r²SCAN, and up to 1.1 and 1.7 too low (MgO), and seven faces' affinities 0.3 and 0.4 eV off on average, and up to 0.9 and 1.2; the surface energy is untested."}, "notes": ["Layers, chains or molecules can stay where the learned potential left them, with forces under the limit, so the outer atoms' moves are unsure.", "The cut leaves half of one plane on each side, and a face that ends in a whole plane can have very different values.", "The cut breaks 14.5 Na–O (2.32 to 2.50 Å) bonds per nm², for the two new faces together.", "The slab is bare and stoichiometric. A learned potential (PET-OMat) chose its cut and starting positions, from which r²SCAN+rVV10 relaxed it, with its middle held. A reconstruction may have been missed.", "The remaining notes are on the crystal's structure and ground state.", "The gap in r²SCAN+rVV10 is typically 20 to 30% too narrow, by our tests."], "structure": {"cell": {"a": 5.353, "b": 7.06, "c": 5.844, "beta": 92.54}, "sites": [["Na", "2a", 0, 0, 0], ["H", "2e", 0.3256, 0.25, 0.7946], ["H", "2e", 0.4542, 0.25, 0.0387], ["H", "4f", 0.2526, 0.059, 0.415], ["As", "2e", 0.6882, 0.25, 0.4775], ["O", "2e", 0.2905, 0.25, 0.9581], ["O", "2e", 0.3746, 0.25, 0.5013], ["O", "2e", 0.7728, 0.25, 0.2097], ["O", "4f", 0.1926, 0.5682, 0.3542]], "relaxed_in": "r²SCAN+rVV10", "starting_structure": "a measured one, of the deuterated compound, from the Crystallography Open Database", "slab": {"atoms": 66, "thickness_A": 16.0, "surface_cell": {"a": 5.84, "b": 7.06, "gamma": 90.0}}}, "values": {"surface_energy_J_per_m2": 0.41, "ionisation_energy_eV": 6.74, "electron_affinity_eV": 1.95, "ionisation_energy_hse06_eV": 7.6, "electron_affinity_hse06_eV": 1.48, "gap_at_face_eV": 4.79, "tensile_surface_stress_averaged_over_directions_N_per_m": 0.0, "outer_atoms_move_out_from_slab_middle_A": {"Na": -0.52}}, "ground_state": {"method": "r²SCAN+rVV10", "program": "dft", "energy_above_hull_meV_per_atom": 0, "magnetic_order": "none"}, "notes_on_the_results": {"notes": ["The remaining notes are on the crystal's structure and ground state.", "Its volume ends 6% smaller than in the measured structure from which it began. The calculation leaves out thermal and zero-point expansion."]}, "run_times": {"this_property": ["The learned potential PET-OMat, first guess at the structure, which DFT may not use (22 atoms): 12 s on 4 vCPUs (AMD EPYC).", "The learned potential PET-OMat, screening and relaxations of candidate slabs, 3 runs (at most 128 atoms): from 2.4 min (1 face) to 9.4 min (13 faces) on 16 vCPUs, summing to 18 min.", "r²SCAN+rVV10 relaxation in a fixed cell, 6 runs (cell with vacuum): from 19 s (66 atoms, 6 k-points, 7 steps) to 40 s (110 atoms, 9 k-points, 7 steps) on 16 vCPUs (AMD EPYC), summing to 3.1 min.", "r²SCAN+rVV10 single point, 8 runs (cell with vacuum): from 12 s (66 atoms, 4 k-points) to 25 s (110 atoms, 9 k-points) on 16 vCPUs (AMD EPYC), summing to 2.4 min.", "r²SCAN+rVV10 single point, 4 runs: from 10 s (22 atoms, 54 k-points) to 26 s (44 atoms, 6 k-points, cell with vacuum) on 4 vCPUs (AMD EPYC), summing to 56 s.", "r²SCAN+rVV10 single point with band energies, 3 runs (cell with vacuum): from 41 s (110 atoms, 9 k-points, bands at 16 k-points) to 44 s (66 atoms, 12 k-points, bands at 22 k-points) on 16 vCPUs (AMD EPYC), summing to 2.1 min.", "r²SCAN+rVV10 single point with band energies, 2 runs (22 atoms, 36 k-points, bands at 1 k-point): 7 to 9 s each on 4 vCPUs (AMD EPYC).", "HSE06 single point with band energies (22 atoms, 36 k-points, bands at 1 k-point): 18 s on 16 vCPUs (AMD EPYC).", "HSE06 single point, 3 runs (cell with vacuum): from 39 s to 49 s (both of those: 66 atoms, 4 k-points) on 16 vCPUs (AMD EPYC), summing to 2.2 min.", "Together these used 7.5 vCPU-hours.", "These runs were for 3 cuts of its faces together."]}}